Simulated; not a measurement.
{"formula": "NaNO2", "space_group": "Imm2", "property": "the elastic constants, and the bulk, shear and Young's moduli", "method": {"name": "small strains, starting from the crystal as relaxed in vdW-DF3-opt2", "program": "VASP 6.6.1", "run_in": "vdW-DF3-opt2", "as_run": ["VASP strained the relaxed crystal, in vdW-DF3-opt2."], "by_quantity": ["bulk modulus: vdW-DF3-opt2, Hill's mean"], "in_general": "The cell is strained slightly along each independent direction, its atoms are relaxed, and the elastic constants are read from the stresses, in the ground state's own method and magnetic order. The moduli are Hill's means for a dense polycrystal at 0 K. They say how a perfect crystal gives at first, and nothing of when it yields or breaks. Our DFT code, VASP or ABINIT gives the forces and stresses, and our own scripts fit the constants to them. Outside our DFT code they also relax the atoms, and they correct VASP's stress for its cutoff."}, "notes": ["VASP strained the relaxed crystal, in vdW-DF3-opt2."], "caution": "Some of these results are doubtful; see the notes after them.", "values": {"bulk_modulus_in_GPa": 30, "shear_modulus_in_GPa": 12, "Young's_modulus_in_GPa": 32}, "structure": {"cell": {"a": 3.491, "b": 5.416, "c": 5.519}, "sites": [["Na", "2a", 0, 0, 0], ["N", "2a", 0, 0, 0.4623], ["O", "4d", 0, 0.1964, 0.5868]], "relaxed_in": "vdW-DF3-opt2", "starting_structure": "a measured one from the Crystallography Open Database"}, "notes_on_the_results": {"notes": ["Elastic constants in GPa (atoms relaxed under strains of about 1%, x along a and y in the plane of a and b): C₁₁ = 36.0, C₁₂ = 23.9, C₁₃ = 11.2, C₂₂ = 76.7, C₂₃ = 14.6, C₃₃ = 71.0, C₄₄ = 13.9, C₅₅ = 4.9, C₆₆ = 9.2.", "A polycrystal, by Hill's mean: bulk modulus 29.6 GPa, shear modulus 12.3 GPa, Young's modulus 32.4 GPa, Poisson's ratio 0.32. The crystal is so anisotropic that the mean is only a rough guide, since Reuss's and Voigt's bounds put the shear modulus between 10.1 and 14.5 GPa."]}, "run_times": {"this_calculation": ["The learned potential PET-OMat, finite-difference Hessian to precondition DFT's relaxation, 7 runs (4 atoms): 7 to 8 s each on 4 vCPUs (AMD EPYC), summing to 54 s.", "VASP, vdW-DF3-opt2 relaxation in a fixed cell for the elastic constants, 7 runs (4 atoms, 384 k-points): from 11 s (1 step) to 76 s (4 steps) on 16 vCPUs (AMD EPYC), summing to 6.3 min.", "Together these used 1.8 vCPU-hours."]}}